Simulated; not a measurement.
{"property": "how strain changes a hop's barrier", "host": "zinc-blende ZnSe", "formula": "ZnSe", "defect": "Be on a site of Zn paired with a vacancy of Zn", "symbol": "Be_Zn–v_Zn", "method": "Plane-wave PAW DFT, in a supercell of 256 sites with one k-point away from Γ, Gaussian smearing of 0.01 eV and no symmetry, at 0 K and without vibrations, dispersion or spin–orbit coupling. The starts are the lowest form and the highest saddle of the lowest path for long-range travel that a search with elastic bands had found in r²SCAN, without strain and with an older build. That path keeps the vacancy within 5.6 Å of the guest. r²SCAN relaxed the atoms to 0.005 eV/Å without strain, and to 0.01 at each strain of the series. The saddle, to twice those forces, came from a minimum-mode search that tested its curvature and order once but not its ends, and was mostly followed by relaxations across that mode and our own Newton steps along it. HSE06 and PBEsol each moved the atoms again, without strain. Each method has its own lattice and elastic constants, and its cutoff's middle is 450 eV in r²SCAN, 390 eV in HSE06 and 390 eV in PBEsol. Each relaxed cell was searched for lower electronic states. A strained one starts from the unstrained structure and magnetic order, so another form may come lower under strain. Dipoles come from the stress less the perfect supercell's, averaged over the defect's own symmetry. Charged formation energies have Kumagai and Oba's correction, with r²SCAN's static permittivity and its slope in the strain. Their dipoles take the band edge's own slope, in place of the program's estimated offset. A barrier is a plain difference of energies.", "known_error": "This kind missed its check against measurements. The main methods missed five measured migration volumes, all small, by 93% of their mean size on average. Only one was in a host with a gap, germanium, where r²SCAN has the right sign but over twice the size. No saddle's anisotropy was checked. A migration volume can depend on the supercell's size, mostly in oxides and Ge. In r²SCAN a larger supercell changed 13 of 77 migration volumes by over 10% and 0.5 Å³, with a median of 19% among those. Ten of them were among the 32 in oxides, and two among the five in Ge.", "definitions": "Strain and stress are positive in tension. The conventional cell's a lies along x and its b in the plane of x and y, and tensors are listed as xx, yy, zz, yz, xz and xy. The elastic dipole is minus the formation energy's slope in the strain, with the atoms' chemical potentials fixed. The relaxation volume is that energy's slope in the pressure, where 1 Å³ is 6.24 meV/GPa. It's the crystal's change of volume at a fixed number of sites. An atom's listed neighbours are only its nearest, and may leave out bonds that are over about a tenth longer. So these volumes and the series leave out the new site that a vacancy's atom may take elsewhere, which its formation volume and enthalpy would include. A charged defect's values depend on where its electrons go, and have the Fermi level tied to the valence band's top unless they name the conduction band. Where a strain splits either edge, dipoles and slopes take its mean. The barrier is the saddle's energy over the lowest form's, which needn't lie beside it, and leaves out the defect's formation. The migration dipole is the saddle's less the mean over the lowest form's orientations, and a positive migration volume means that pressure raises the barrier. Under biaxial strain the crystal is a film on the named plane with a free face, and under uniaxial stress a bar along the named direction with free sides, both by linear elasticity. Slopes are for the printed orientation under each equivalent plane or direction. The series takes at each sign the one that lowers the energy most, as if the defect could turn, and does so for the form and the saddle separately, so it gives the easiest copy of this hop, which needn't be enough for long-range travel. The barrier's slopes hold only while a strain splits the lowest form's orientations by less than kT.", "notes": ["This charge needn't be the stable one at a given Fermi level."], "host_crystal": {"space_group": "F-43m", "a_b_c_Å": {"r²SCAN": [5.667, 5.667, 5.667], "HSE06": [5.701, 5.701, 5.701], "PBEsol": [5.634, 5.634, 5.634]}, "volume_per_atom_Å3": {"r²SCAN": 22.74, "HSE06": 23.16, "PBEsol": 22.35}, "bulk_modulus_GPa": {"r²SCAN": 65, "HSE06": 62, "PBEsol": 65}, "elastic_constants_in_r²SCAN_GPa": {"C11": 90, "C12": 53, "C44": 41}, "band_gap_eV": {"r²SCAN": 1.88, "HSE06": 2.34, "PBEsol": 1.24}, "gap_under_pressure_meV_per_GPa": {"r²SCAN": 65.6, "HSE06": 72.1, "PBEsol": 60.9}}, "lowest_form": {"charge": -2, "net_spin_μB": 0, "structure_in_r²SCAN": {"point_group_within_0.04_Å": "m", "in_words": "One Be has 4 Se at 2.20 to 2.32 Å, and lies on a site of Zn, which in the perfect crystal has 4 neighbours at a mean 2.45 Å. A site of Zn, which in the perfect crystal has 4 neighbours at a mean 2.45 Å, is empty, with 4 Se at 2.30 to 2.44 Å from its middle.", "nearest_atoms_Å": ["Be 1.40 -1.40 -0.04", "Se 0.09 -0.09 -1.20", "Se -0.08 2.74 1.35", "Se -2.73 2.73 -1.29", "Se 2.77 -2.77 -1.29", "Se -2.74 0.08 1.35", "Se 2.73 -0.11 1.35", "Se 0.11 -2.73 1.35"]}, "Bader_charges_and_volumes_in_r²SCAN": "Be +1.64 e and 2.5 Å³; the perfect host's Se -0.84 e and 30.9 Å³; the perfect host's Zn +0.84 e and 14.6 Å³", "elastic_dipole_eV": {"r²SCAN": [-9.6, -9.6, -10.2, 0.1, -0.1, -0.3], "HSE06": [-9.1, -9.1, -9.8, 0.2, -0.2, -0.4], "PBEsol": [-10.9, -10.9, -11.5, 0.1, -0.1, -0.3]}, "relaxation_volume_Å3": {"r²SCAN": -24.1, "HSE06": -24.1, "PBEsol": -27.3}, "relaxation_volume_with_the_Fermi_level_at_the_conduction_band_Å3": {"r²SCAN": -45.1, "HSE06": -47.2, "PBEsol": -46.8}}, "saddle": {"charge": -2, "net_spin_μB": 0, "structure_in_r²SCAN": {"point_group_within_0.04_Å": "1", "in_words": "One Be lies between the sites, with 2 Se at 2.08 to 2.20 Å. A site of Zn, which in the perfect crystal has 4 neighbours at a mean 2.45 Å, is empty, with 3 Se at 2.29 to 2.43 Å and 1 Se at 2.64 Å from its middle. A site of Zn, which in the perfect crystal has 4 neighbours at a mean 2.45 Å, is empty, with 4 Se at 2.31 to 2.34 Å from its middle.", "nearest_atoms_Å": ["Be -0.22 -0.51 0.28", "Se -0.07 0.34 -1.61", "Se 0.02 -2.47 1.25", "Se 2.83 -2.49 -1.48", "Se 2.76 0.20 1.22", "Se -2.65 3.00 -1.47", "Se -2.48 0.19 1.20", "Se 0.05 3.00 1.22"]}, "Bader_charges_and_volumes_in_r²SCAN": "Be +1.65 e and 3.1 Å³", "elastic_dipole_eV": {"r²SCAN": [-8.7, -7.4, -5.8, 1.6, 1.0, 1.5], "HSE06": [-8.1, -6.8, -5.3, 1.6, 1.1, 1.4], "PBEsol": [-9.8, -9.8, -7.3, 1.1, 1.1, 1.8]}, "relaxation_volume_Å3": {"r²SCAN": -17.9, "HSE06": -17.4, "PBEsol": -22.0}, "relaxation_volume_with_the_Fermi_level_at_the_conduction_band_Å3": {"r²SCAN": -39.0, "HSE06": -40.5, "PBEsol": -41.5}}, "hop": {"largest_moves_between_its_ends": "Be by (-2.8, 2.8, 0.0) Å", "barrier_eV": {"r²SCAN": 1.61, "HSE06": 1.65, "PBEsol": 1.61}, "migration_dipole_eV": {"r²SCAN": [1.1, 2.4, 4.0, 1.6, 1.0, 1.5], "HSE06": [1.2, 2.5, 4.1, 1.6, 1.1, 1.4], "PBEsol": [1.3, 1.3, 3.8, 1.1, 1.1, 1.8]}, "migration_volume_Å3": {"r²SCAN": 6.2, "HSE06": 6.7, "PBEsol": 5.3}, "slopes_of_the_barrier": {"meV_per_%_of_biaxial_strain": {"(0 0 1)": {"r²SCAN": 12, "HSE06": 9, "PBEsol": 18}, "(0 1 0)": {"r²SCAN": -23, "HSE06": -24, "PBEsol": -35}, "(1 0 0)": {"r²SCAN": -51, "HSE06": -52, "PBEsol": -35}}, "meV_per_%_of_strain_under_uniaxial_stress": {"[1 1 0]": {"r²SCAN": -9, "HSE06": -10, "PBEsol": -9}, "[1 -1 0]": {"r²SCAN": 21, "HSE06": 19, "PBEsol": 27}, "[1 0 -1]": {"r²SCAN": -1, "HSE06": -1, "PBEsol": -7}, "[0 1 1]": {"r²SCAN": -41, "HSE06": -42, "PBEsol": -29}, "[0 1 -1]": {"r²SCAN": -10, "HSE06": -10, "PBEsol": -7}, "[1 0 1]": {"r²SCAN": -22, "HSE06": -23, "PBEsol": -29}}}, "classical_rates_with_an_assumed_prefactor_of_1e13_per_s": {"at_400_°C": {"log10_of_hops_per_s": {"r²SCAN": 1.0, "HSE06": 0.6, "PBEsol": 0.9}, "factor_at_1_GPa_of_pressure": {"r²SCAN": 0.52, "HSE06": 0.48, "PBEsol": 0.57}, "range_of_the_methods_in_decades": 0.3}}}, "agreement_of_the_methods": "Each of the defect's volumes and slopes has 3 methods. Of the 13 that aren't close to zero, they agree on every sign, and their range is a median 25% of the largest size.", "series_in_r²SCAN": {"hydrostatic_pressure": {"volume_change_%": [-1.5, 0.0, 1.5], "pressure_GPa": [1.01, 0.0, -0.94], "lowest_form": {"mean_distance_from_Be_to_its_4_nearest_Se_Å": [2.272, 2.284, 2.297], "mean_distance_from_an_empty_site_of_Zn_to_its_neighbours_Å": [2.297, 2.334, 2.372]}, "saddle": {"mean_distance_from_Be_to_its_2_nearest_Se_Å": [2.14, 2.139, 2.137], "mean_distance_from_an_empty_site_of_Zn_to_its_neighbours_Å": [2.337, 2.369, 2.399]}, "barrier_eV": [1.644, 1.609, 1.568]}, "biaxial_strain_on_(0 0 1)_unless_another_is_named": {"strain_%": [-2.0, -1.0, 0.0, 1.0, 2.0], "stress_GPa": [-1.73, -0.84, 0.0, 0.78, 1.52], "volume_change_per_unit_strain": 0.83, "lowest_form": {"plane": ["(0 1 0)", "(0 1 0)", null, "(0 0 1)", "(0 0 1)"], "mean_distance_from_Be_to_its_4_nearest_Se_Å": [2.269, 2.277, 2.284, 2.29, 2.296], "mean_distance_from_an_empty_site_of_Zn_to_its_neighbours_Å": [2.296, 2.315, 2.334, 2.359, 2.383]}, "saddle": {"plane": ["(0 0 1)", "(0 0 1)", null, "(1 0 0)", "(1 0 0)"], "mean_distance_from_Be_to_its_2_nearest_Se_Å": [2.162, 2.149, 2.139, 2.156, 2.175], "mean_distance_from_an_empty_site_of_Zn_to_its_neighbours_Å": [2.332, 2.349, 2.369, 2.383, 2.399]}, "barrier_eV": [1.575, 1.596, 1.609, 1.562, 1.508]}, "uniaxial_stress_along_[1 1 0]_unless_another_is_named": {"strain_%": [-1.0, 0.0, 1.0], "stress_GPa": [-0.83, 0.0, 0.8], "volume_change_per_unit_strain": 0.42, "lowest_form": {"direction": ["[0 1 -1]", null, "[1 -1 0]"], "mean_distance_from_Be_to_its_4_nearest_Se_Å": [2.281, 2.284, 2.286], "mean_distance_from_an_empty_site_of_Zn_to_its_neighbours_Å": [2.324, 2.334, 2.348]}, "saddle": {"direction": ["[1 -1 0]", null, "[0 1 1]"], "mean_distance_from_Be_to_its_2_nearest_Se_Å": [2.142, 2.139, 2.144], "mean_distance_from_an_empty_site_of_Zn_to_its_neighbours_Å": [2.358, 2.369, 2.378]}, "barrier_eV": [1.59, 1.609, 1.573]}}, "run_times": ["r²SCAN relaxation and search for lower states of the perfect supercell, in the DFT code (256 atoms): 343 s on 32 vCPUs (Intel Xeon).", "r²SCAN relaxation and search for lower states, in the DFT code (255 atoms): 629 s on 32 vCPUs (AMD EPYC 9755).", "r²SCAN relaxations and searches for lower states under strain of the perfect supercell, in the DFT code, 7 runs (256 atoms): 743 to 1,732 s each on 32 vCPUs (AMD EPYC 9755, Intel Xeon 6975P-C).", "r²SCAN relaxations and searches for lower states under strain, in the DFT code (255 atoms): 3,538 s on 32 vCPUs (Intel Xeon 6975P-C).", "r²SCAN saddle search and search for lower states, in the DFT code (255 atoms): 2,870 s on 32 vCPUs (AMD EPYC 9755).", "r²SCAN saddle searches and searches for lower states under strain, in the DFT code (255 atoms): 5,634 s on 32 vCPUs (AMD EPYC 9755).", "HSE06 relaxation and search for lower states of the perfect supercell, in the DFT code (256 atoms): 89 s on one H100.", "HSE06 relaxation and search for lower states, in the DFT code (255 atoms): 99 s on one H100.", "HSE06 saddle search and search for lower states, in the DFT code (255 atoms): 101 s on one H100.", "PBEsol relaxation and search for lower states of the perfect supercell, in the DFT code (256 atoms): 365 s on 32 vCPUs (AMD EPYC 9755).", "PBEsol relaxation and search for lower states, in the DFT code (255 atoms): 364 s on 32 vCPUs (Intel Xeon 6975P-C).", "PBEsol saddle search and search for lower states, in the DFT code (255 atoms): 2,811 s on 32 vCPUs (AMD EPYC 9755)."]}